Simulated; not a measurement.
{"formula": "YZr5In6", "space_group": "Immm", "property": "electric field gradients and quadrupole couplings", "method": {"name": "r²SCAN", "program": "dft", "known_error": "In our tests on 74 crystals, none a known magnet or with a U, 83 quadrupole couplings lay typically 10% from the measured ones, but small ones can be far off, and in four salts with nearly degenerate d orbitals Fe's Mössbauer splittings were mostly 1.6 to 3 times too large."}, "notes": ["The gradients are for atoms at rest. Vzz is the tensor's principal value of largest size. A coupling is the size of eQVzz/h, for the isotope's tabulated quadrupole moment Q (Stone, IAEA, INDC(NDS)-0833, 2021). A site's number counts its element's sites in the structure's order.", "Spin–orbit coupling is left out, which can move the gradients at and beside In. In our tests it moved some heavy elements' by next to nothing, and Bi's in Bi₂Se₃ by over half.", "The gradients are those of the magnetic state, whose order, uneven filling of the orbitals or slight distortion can give a site a gradient or an asymmetry that the structure's symmetry forbids. Where it makes a site's atoms differ, the largest is given. An NQR line leaves out the hyperfine field of that order, which would split it."], "caution": "Some of these results are doubtful; see the notes after them.", "values": {"sites": {"Y": {"Vzz_1e21_V_per_m2": 2.41, "asymmetry": 0.33}, "Zr1": {"Vzz_1e21_V_per_m2": 4.3, "asymmetry": 0.41, "isotope": "91Zr", "quadrupole_coupling_size_MHz": 18.3, "highest_NQR_line_MHz": 5.32}, "Zr2": {"Vzz_1e21_V_per_m2": 5.94, "asymmetry": 0.03, "isotope": "91Zr", "quadrupole_coupling_size_MHz": 25.3, "highest_NQR_line_MHz": 7.59}, "Zr3": {"Vzz_1e21_V_per_m2": 3.03, "asymmetry": 0.19, "isotope": "91Zr", "quadrupole_coupling_size_MHz": 12.9, "highest_NQR_line_MHz": 3.84}, "In1": {"Vzz_1e21_V_per_m2": -14.8, "asymmetry": 0.02, "Vzz_axis": "along b", "isotope": "115In", "quadrupole_coupling_size_MHz": 276, "highest_NQR_line_MHz": 45.9}, "In2": {"Vzz_1e21_V_per_m2": -14.6, "asymmetry": 0.01, "Vzz_axis": "along b", "isotope": "115In", "quadrupole_coupling_size_MHz": 272, "highest_NQR_line_MHz": 45.4}}}, "structure": {"cell": {"a": 4.51, "b": 8.899, "c": 13.506}, "sites": [["Y", "2a", 0, 0, 0], ["Zr", "2d", 0.5, 0, 0.5], ["Zr", "4i", 0, 0, 0.3342], ["Zr", "4j", 0.5, 0, 0.1722], ["In", "4h", 0, 0.2465, 0.5], ["In", "8l", 0, 0.2517, 0.168]], "relaxed_in": "r²SCAN", "starting_structure": "a calculated one from the Alexandria database"}, "ground_state": {"method": "r²SCAN", "program": "dft", "energy_above_hull_meV_per_atom": 32, "magnetic_order": "ferromagnetic", "kind_of_order_is_decided_in_this_method": false}, "notes_on_the_results": {"notes": ["By Löwdin's projections, In1's p orbital along the axis of Vzz holds 0.96 electrons, and the two across it 0.72 each on average; In2's p orbital along the axis of Vzz holds 0.95 electrons, and the two across it 0.72 each on average. These counts move charge from anions to cations, so they compare only between sites with like neighbours, and to about 0.03 electron. In our tests such counts followed large changes of a gradient, but not always those of about 10%.", "At Y, Zr1, Zr2 and Zr3, a coarser mesh of k-points may change the gradient by up to a quarter, or by 0.04 × 10²¹ V/m² where it is small.", "The remaining notes are on the crystal's structure and ground state.", "The magnetic order is undecided, since the lowest states are too close to rank with confidence. DFT often gives a metal weak moments that the real one lacks, so this one's may not be real."]}, "run_times": {"this_property": ["r²SCAN single point with electric field gradients, 2 runs (12 atoms, spin-polarised): 60 s (324 k-points) and 94 s (675 k-points) on 16 vCPUs (Intel Xeon).", "r²SCAN single point (12 atoms, 576 k-points, spin-polarised): 1.9 min on 16 vCPUs (Intel Xeon).", "Together these used 72 vCPU-minutes."]}}